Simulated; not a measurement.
{"formula": "RuTe2", "space_group": "Pa-3", "property": "elastic stiffness", "method": {"name": "r²SCAN, from the stresses under strains of about 1% with the atoms relaxed, at 0 K", "program": "dft", "known_error": "In our tests of r²SCAN on semiconductors and insulators without moments, the bulk modulus was typically 6% from the measured one (167 crystals), and the shear modulus 4%, mostly too high (57)."}, "notes": ["The constants are the independent ones, in Voigt's notation.", "The first three moduli are a polycrystal's, as Hill's means of Reuss's and Voigt's bounds, and they give the sound speeds and the Debye temperature. The hydrostatic bulk modulus is a single crystal's, in the limit of zero pressure. The minimum conductivity is Cahill's estimate of what vibrations alone would carry in the same solid fully disordered, at high temperature, and isn't the crystal's.", "An elastically stable crystal can still have unstable vibrations.", "The values leave out spin–orbit coupling.", "The remaining notes are on the crystal's structure and ground state.", "A real form can lie above another if it is made at high pressure or temperature. DFT can also misrank two forms, as r²SCAN puts rutile above anatase, and hcp Co above bcc."], "caution": "The crystal's structure or ground state is in some doubt; see the notes after the results.", "values": {"bulk_modulus_GPa": 120, "shear_modulus_GPa": 85.3, "young_modulus_GPa": 207, "poisson_ratio": 0.21, "elastically_stable": true, "elastic_constants_GPa": {"C11": 264, "C12": 47.6, "C44": 72.6}, "density_g_per_cm3": 8.85, "hydrostatic_bulk_modulus_GPa": 120, "bulk_modulus_bounds_GPa": [120, 120], "shear_modulus_bounds_GPa": [83.7, 86.9], "universal_anisotropy_index": 0.19, "bulk_over_shear_modulus": 1.41, "young_moduli_along_x_y_z_GPa": [250, 250, 250], "linear_compressibilities_along_x_y_z_per_TPa": [2.78, 2.78, 2.78], "longitudinal_sound_speed_km_per_s": 5.14, "transverse_sound_speed_km_per_s": 3.1, "mean_sound_speed_km_per_s": 3.43, "debye_temperature_K": 363, "minimum_lattice_thermal_conductivity_W_per_m_K": 0.8}, "measured": ["Measured: density 9.066 g/cm³ (pyrite)."], "structure": {"cell": {"a": 6.442}, "sites": [["Ru", "4a", 0, 0, 0], ["Te", "8c", 0.3734, 0.3734, 0.3734]], "relaxed_in": "r²SCAN", "starting_structure": "a measured one from the Crystallography Open Database"}, "ground_state": {"method": "r²SCAN", "program": "dft", "energy_above_hull_meV_per_atom": 11, "magnetic_order": "none"}, "notes_on_the_results": {"notes": ["The remaining notes are on the crystal's structure and ground state.", "The crystal lies 11 meV per atom above another structure of this formula, a measured one (COD 1528256) in space group Pnnm.", "In r²SCAN, a gap as narrow as this crystal's is often half the real one, or less."]}, "run_times": {"this_property": ["r²SCAN relaxation in a fixed cell for the elastic constants, 2 runs (12 atoms, 11×11×11 k-mesh): 3.2 min (4 steps) and 3.7 min (5 steps) on 16 vCPUs (AMD EPYC)."]}}